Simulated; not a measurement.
{"formula": "TlCuSbSe3", "space_group": "P2_1/m", "property": "plasma frequency and Fermi velocity", "method": {"name": "r²SCAN+rVV10", "program": "The DFT code and BoltzTraP2 26.3.1", "known_error": "In our tests on 28 metals, its plasma frequencies missed the measured ones by 13% in the median and were mostly too high, most of all in the magnets Fe and FeSn, at 1.7 and 2.6 times the measured."}, "notes": ["BoltzTraP2 interpolated the bands from 190 irreducible k-points. The sums over the Fermi surface are at 300 K, without spin–orbit coupling. The plasma frequency is Drude's, unscreened. All electrons are taken to have one mean free path λ, which isn't calculated. Correlations that make electrons heavier are left out."], "values": {"plasma_frequency_eV": 2.1, "rms_fermi_velocity_1e5_m_per_s": 3.31, "resistivity_times_mean_free_path_1e-16_ohm_m2": 38.8, "lowest_plasma_frequency_eV": 1.22, "highest_plasma_frequency_eV": 2.65, "resistivity_times_mean_free_path_along_best_axis_1e-16_ohm_m2": 25.8, "resistivity_times_mean_free_path_along_worst_axis_1e-16_ohm_m2": 102}, "structure": {"cell": {"a": 9.004, "b": 3.949, "c": 9.072, "beta": 107.05}, "sites": [["Tl", "2e", 0.1905, 0.25, 0.2326], ["Cu", "2e", 0.0716, 0.25, 0.5718], ["Sb", "2e", 0.669, 0.25, 0.1449], ["Se", "2e", 0.1127, 0.25, 0.8579], ["Se", "2e", 0.5448, 0.25, 0.823], ["Se", "2e", 0.7872, 0.25, 0.4693]], "relaxed_in": "r²SCAN+rVV10", "starting_structure": "a calculated one from the Alexandria database"}, "ground_state": {"method": "r²SCAN+rVV10", "program": "dft", "energy_above_hull_meV_per_atom": 28, "magnetic_order": "none"}, "notes_on_the_results": {"notes": ["The plasma frequency is 2.65 eV along b, 2.16 at 5° from [101] and 1.22 at 5° from [10−1], with a root mean square of 2.10. On their own k-mesh, these sums have 0.39 states per eV and atom at the Fermi level.", "The resistivity times λ is 25.8 × 10⁻¹⁶ Ω m² along b, 34.7 at 4° from [101] and 102 at 4° from [10−1], with a harmonic mean of 38.8."]}, "run_times": {"this_property": ["r²SCAN+rVV10 single point with band energies, 3 runs (12 atoms, 150 k-points): from 21 s (bands at 190 k-points) to 74 s (bands at 320 k-points) on 16 vCPUs (Intel Xeon), summing to 2.0 min.", "BoltzTraP2, band interpolation and Boltzmann transport, 2 runs (12 atoms, 5 bands): 2 s (72 irreducible k-points) and 2 s (190 irreducible k-points) on 4 vCPUs (AMD EPYC).", "Together these used 32 vCPU-minutes."]}}